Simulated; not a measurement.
{"formula": "C22H28Cl6O9", "space_group": "R3m", "property": "band gap", "method": {"name": "HSE06, without phonons or spin–orbit coupling, but for the values that name the coupling", "program": "dft", "known_error": "In our tests on crystals of molecules or rare-gas atoms, HSE06's gap was 2 to 4.6 eV narrower than our G₀W₀'s and 3.8 narrower than one measured band gap, though 0.3 above one edge of absorption."}, "notes": ["HSE06's band edges were sought on its k-mesh, at points where the ground state's bands lie at or near their edges, and where its own levels pointed to a narrower gap. So a place that symmetry doesn't fix is usually taken from those bands, and is only rough.", "Coordinates of k are in the reciprocal axes of the conventional cell."], "structure": {"cell": {"a": 18.441, "c": 6.704}, "sites": [["C", "3a", 0, 0, 0], ["C", "9b", 0.1532, 0.8468, 0.7772], ["C", "18c", 0.0327, 0.1866, 0.6062], ["C", "18c", 0.0577, 0.2546, 0.7682], ["C", "18c", 0.0758, 0.2237, 0.4103], ["H", "3a", 0, 0, 0.8384], ["H", "9b", 0.1758, 0.8242, 0.6551], ["H", "18c", 0.023, 0.3508, 0.5133], ["H", "18c", 0.0334, 0.2223, 0.9105], ["H", "18c", 0.0527, 0.2494, 0.2987], ["H", "18c", 0.1858, 0.484, 0.2668], ["O", "9b", 0.0687, 0.9313, 0.668], ["O", "18c", 0.0233, 0.3065, 0.7263], ["Cl", "9b", 0.1851, 0.8149, 1.0003], ["Cl", "9b", 0.2807, 0.7193, 0.7523]], "relaxed_in": "r²SCAN+rVV10", "starting_structure": "a measured one from the Crystallography Open Database"}, "values": {"band_gap_eV": 5.56, "gap_type": "indirect, but nearly direct", "valence_top_at": "Γ", "conduction_bottom_at": "near k = (0, 0.92, 0.18)", "least_direct_gap_eV": 5.59, "least_direct_gap_at": "zone-boundary point k = (0.5, 0.5, 0)", "band_gap_with_spin_orbit_eV": 5.56}, "ground_state": {"method": "r²SCAN+rVV10", "program": "dft", "energy_above_hull_meV_per_atom": 286, "band_gap_eV": 4.34, "magnetic_order": "none"}, "notes_on_the_results": {"notes": ["Spin–orbit coupling doesn't change the gap in r²SCAN on this structure, and so is taken not to change HSE06's.", "The remaining notes are on the crystal's structure and ground state.", "Its volume ends 5% smaller than in the measured structure from which it began. The calculation leaves out thermal and zero-point expansion."]}, "run_times": {"this_property": ["HSE06 single point with band energies (65 atoms, 7 k-points, bands at 7 k-points): 61 s on 16 vCPUs (AMD EPYC).", "r²SCAN single point (65 atoms, 16 k-points): 29 s on 4 vCPUs (Intel Xeon).", "r²SCAN single point (65 atoms, 56 k-points): 12 s on 16 vCPUs (AMD EPYC).", "r²SCAN single point with band energies, 3 runs (65 atoms, 16 k-points): from 19 s (bands at 31 k-points) to 34 s (bands at 45 k-points) on 16 vCPUs, summing to 80 s.", "r²SCAN+SOC single point with band energies (65 atoms, 16 k-points, with a search for the band edges over many further k-points): 71 s on 16 vCPUs (AMD EPYC).", "Together these used 62 vCPU-minutes.", "Of these, the runs added for a study of the band edges with spin–orbit coupling (methods run: r²SCAN, r²SCAN+SOC) used 45 vCPU-minutes.", "A calculation may also rest on runs that weren't added for it."]}}